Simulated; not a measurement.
{"formula": "TaCo2B4", "space_group": "Immm", "property": "shifts of the vibrations at Γ with pressure", "method": {"name": "harmonic modes at Γ, from force constants by perturbation theory in r²SCAN, in cells with 2% less and more volume, with the shape and atoms relaxed", "program": "The DFT code, with our own scripts for the modes and their slopes", "known_error": "In our only test on a metal, Sb, the slope was nearly twice the measured one, while in 14 insulators without moments, half of 62 measured slopes, all under 10 cm⁻¹ per GPa, were met within 0.4."}, "notes": ["A Grüneisen parameter is −d ln ν/d ln V, and a slope is that times the frequency over the bulk modulus, both at zero pressure and 0 K.", "In our tests on 20 non-magnetic metals in r²SCAN, 1.5 times the k-points along each axis changed the highest line's Grüneisen parameter by 3% or less in 18, and by 10 and 14% in the other two.", "In our tests, two codes' Grüneisen parameters differed by up to 0.15 for lines above 170 cm⁻¹, and mostly by up to 0.4 for those from 90 to 150, and none under 90 was compared.", "The k-points can move a metal's low modes far: in our tests a denser mesh raised one by half in one metal, and made a large imaginary one real in another.", "The values leave out spin–orbit coupling.", "The remaining notes are on the crystal's structure and ground state.", "r²SCAN puts the magnetic metals Cr, Fe and Co too low in energy beside many of their compounds, so one that has been made can seem unstable, most of all where that element is among its competing phases."], "caution": "Some of these results are doubtful; see the notes after them.", "values": {"highest_mode_slope_cm-1_per_GPa": 3.8, "highest_mode_gruneisen_parameter": 1.42, "least_gruneisen_parameter_of_modes_from_50_cm-1": 1.38, "modes": [{"frequency_cm-1": 171, "symmetry": "B3u", "allowed_in": "infrared", "gruneisen_parameter": 1.87, "slope_cm-1_per_GPa": 1.0, "kinetic_energy_and_motion": "Co 63%, Ta 36%"}, {"frequency_cm-1": 177, "symmetry": "B2u", "allowed_in": "infrared", "gruneisen_parameter": 2.3, "slope_cm-1_per_GPa": 1.3, "kinetic_energy_and_motion": "Co 57%, Ta 42%"}, {"frequency_cm-1": 229, "symmetry": "B2g", "allowed_in": "Raman", "gruneisen_parameter": 1.82, "slope_cm-1_per_GPa": 1.3, "kinetic_energy_and_motion": "Co 99%"}, {"frequency_cm-1": 235, "symmetry": "B3g", "allowed_in": "Raman", "gruneisen_parameter": 1.91, "slope_cm-1_per_GPa": 1.4, "kinetic_energy_and_motion": "Co 96%"}, {"frequency_cm-1": 249, "symmetry": "B1u", "allowed_in": "infrared", "gruneisen_parameter": 1.69, "slope_cm-1_per_GPa": 1.4, "kinetic_energy_and_motion": "Co 52%, Ta 45%"}, {"frequency_cm-1": 326, "symmetry": "Ag", "allowed_in": "Raman", "gruneisen_parameter": 1.7, "slope_cm-1_per_GPa": 1.8, "kinetic_energy_and_motion": "Co 99%"}, {"frequency_cm-1": 392, "symmetry": "B2u", "allowed_in": "infrared", "gruneisen_parameter": 2.1, "slope_cm-1_per_GPa": 2.6, "kinetic_energy_and_motion": "B 92%"}, {"frequency_cm-1": 425, "symmetry": "B3u", "allowed_in": "infrared", "gruneisen_parameter": 1.74, "slope_cm-1_per_GPa": 2.4, "kinetic_energy_and_motion": "B 87%"}, {"frequency_cm-1": 438, "symmetry": "B3g", "allowed_in": "Raman", "gruneisen_parameter": 1.75, "slope_cm-1_per_GPa": 2.5, "kinetic_energy_and_motion": "B 99%"}, {"frequency_cm-1": 449, "symmetry": "B2g", "allowed_in": "Raman", "gruneisen_parameter": 1.53, "slope_cm-1_per_GPa": 2.2, "kinetic_energy_and_motion": "B 99%"}, {"frequency_cm-1": 512, "symmetry": "B1u", "allowed_in": "infrared", "gruneisen_parameter": 1.64, "slope_cm-1_per_GPa": 2.7, "kinetic_energy_and_motion": "B 85%"}, {"frequency_cm-1": 630, "symmetry": "B2u", "allowed_in": "infrared", "gruneisen_parameter": 1.53, "slope_cm-1_per_GPa": 3.1, "kinetic_energy_and_motion": "B 94%"}, {"frequency_cm-1": 653, "symmetry": "B3g", "allowed_in": "Raman", "gruneisen_parameter": 1.41, "slope_cm-1_per_GPa": 3.0, "kinetic_energy_and_motion": "B 97%"}, {"frequency_cm-1": 660, "symmetry": "Ag", "allowed_in": "Raman", "gruneisen_parameter": 1.49, "slope_cm-1_per_GPa": 3.2, "kinetic_energy_and_motion": "B 100%"}, {"frequency_cm-1": 713, "symmetry": "B1u", "allowed_in": "infrared", "gruneisen_parameter": 1.38, "slope_cm-1_per_GPa": 3.2, "kinetic_energy_and_motion": "B 99%; stretches B–B"}, {"frequency_cm-1": 721, "symmetry": "Ag", "allowed_in": "Raman", "gruneisen_parameter": 1.58, "slope_cm-1_per_GPa": 3.7, "kinetic_energy_and_motion": "B 99%; stretches B–B"}, {"frequency_cm-1": 784, "symmetry": "B3u", "allowed_in": "infrared", "gruneisen_parameter": 1.53, "slope_cm-1_per_GPa": 3.9, "kinetic_energy_and_motion": "B 99%; stretches B–B"}, {"frequency_cm-1": 823, "symmetry": "B2g", "allowed_in": "Raman", "gruneisen_parameter": 1.42, "slope_cm-1_per_GPa": 3.8, "kinetic_energy_and_motion": "B 100%; stretches B–B"}], "bulk_modulus_GPa": 312, "percent_change_of_axes_for_1_percent_of_volume": {"a": 0.33, "b": 0.37, "c": 0.29}}, "structure": {"cell": {"a": 3.027, "b": 3.119, "c": 12.375}, "sites": [["Ta", "2a", 0, 0, 0], ["Co", "4j", 0.5, 0, 0.1865], ["B", "4i", 0, 0, 0.4245], ["B", "4j", 0.5, 0, 0.3479]], "relaxed_in": "r²SCAN", "starting_structure": "a calculated one, made by putting other elements into a structure from the Materials Project or the Crystallography Open Database and relaxing it with the learned potential PET-OMat"}, "ground_state": {"method": "r²SCAN", "program": "dft", "energy_above_hull_meV_per_atom": 13, "magnetic_order": "none"}, "notes_on_the_results": {"notes": ["If it's really a metal, free electrons largely hide the infrared lines.", "A separate calculation of its harmonic spectrum, by frozen waves, found no imaginary mode at its own wavevectors."]}, "run_times": {"this_property": ["r²SCAN relaxation in a fixed cell, 6 runs (7 atoms, 1,600 k-points): from 5 s (3 steps) to 8 s (4 steps) on 16 vCPUs (AMD EPYC), summing to 36 s.", "r²SCAN DFPT Γ-point phonons with their ground state, 3 runs (7 atoms, 1,600 k-points): 5.8 to 6.5 min each on 16 vCPUs (AMD EPYC), summing to 18 min.", "Together these used 5.0 vCPU-hours."]}}